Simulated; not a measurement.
{"formula": "Bi3AuO6", "space_group": "P2/m", "property": "large polarons", "method": {"name": "r²SCAN, by Fröhlich's model and Feynman's solution of it, from the band masses, the Born charges and the vibrations at Γ", "program": "dft", "known_error": "In our tests on six simple semiconductors and halides, the electrons' coupling lay within 20% of the value that follows from measurements in five (listed by Devreese, arXiv:cond-mat/0004497) and was half of it in CuCl (whose measured phonon we took from memory), and holes, edges of d or f bands and compounds of Pb, Bi or Po weren't tested."}, "notes": ["Spin–orbit coupling is left out. Where an edge is made of the levels of Bi or Au, other than s levels, it can change that carrier's mass severalfold, and the other values change with the mass.", "Masses are in electron masses, at the polar phonons' energy from each band edge, and α is the Fröhlich coupling. The model leaves out short-range forces, which can trap a carrier whatever its α.", "Here k is in the reciprocal vectors of the cell that is given.", "The remaining notes are on the crystal's structure and ground state.", "In our tests on compounds of Rh, Ir, Pd, Pt or Au with oxygen or a halogen, the gap in r²SCAN was typically 30 to 50% narrower than HSE06's, which may itself be too wide."], "caution": "Some of these results are doubtful; see the notes after them.", "structure": {"cell": {"a": 3.981, "b": 5.66, "c": 6.98, "beta": 100.2}, "sites": [["Bi", "1a", 0, 0, 0], ["Bi", "2n", 0.3904, 0.5, 0.7389], ["Au", "1c", 0, 0, 0.5], ["O", "2j", 0.5, 0.2674, 0], ["O", "4o", 0.0679, 0.2424, 0.3016]], "relaxed_in": "r²SCAN", "starting_structure": "a calculated one, made by putting other elements into a structure from the Materials Project or the Crystallography Open Database and relaxing it with the learned potential PET-OMat"}, "values": {"electron_frohlich_coupling": 3.16, "electron_polaron_binding_meV": 116, "electron_polaron_mass_m_e": 2.4, "hole_frohlich_coupling": null, "hole_polaron_binding_meV": null, "hole_polaron_mass_m_e": null, "mean_longitudinal_polar_phonon_meV": 35}, "ground_state": {"method": "r²SCAN", "program": "dft", "energy_above_hull_meV_per_atom": 24, "magnetic_order": "none"}, "notes_on_the_results": {"notes": ["ε∞ is 6.37 and ε₀ is 49.2, and 1/ε∞ − 1/ε₀, as a mean over directions, is 0.135. The longitudinal polar modes that screen most lie between 13 and 73 meV. One mean stands for them only roughly.", "Electrons, at the zone-boundary point k = (0.5, 0.5, 0): the conductivity mass is 1.1, and α uses ⟨√m⟩² = 1.2. Summed over the polar modes, α is 3.16, and with a mean phonon of 35 meV the length √(ħ/2mω) is 9.4 Å. The polaron is bound by 116 meV, and its mass is 2.4. With the band's anisotropy, the coupling is taken to add to the polaron's mass as α = 3.59 would in a round band. By direction and band, the masses run from about 0.69 to 3.6 or more, so one mass stands for them only roughly. Another valley at the zone-boundary point k = (0, 0.5, 0.5), 0.09 eV further from the gap, is left out.", "Holes, at the zone-boundary point k = (0.5, 0.5, 0): the conductivity mass is 1.5, and α uses ⟨√m⟩² = 2.2. Summed over the polar modes, α is 4.49, and with a mean phonon of 34 meV the length √(ħ/2mω) is 7.2 Å. The polaron is bound by 163 meV, and its mass is 9.9. With the band's anisotropy, the coupling is taken to add to the polaron's mass as α = 5.98 would in a round band. By direction and band, the masses run from about 0.76 to 19 or more, so one mass stands for them only roughly. The polaron's mass is unsure, since at so strong a coupling it rises steeply with any error in α, and the carrier may trap itself. None of these numbers for the holes counts as a value, since in r²SCAN another valley at the zone-boundary point k = (0.5, 0, −0.5), or a flat stretch of the band, lies within 0.05 eV of their edge, and the model leaves that out.", "With so narrow a calculated gap, ε∞ and a light band's mass can be far off, and the polarons' values with them.", "The remaining notes are on the crystal's structure and ground state.", "The crystal's relaxation began in space group P-1 with 10 atoms in the primitive cell, and ended within 0.03 Å of the higher symmetry of space group P2/m."]}, "run_times": {"this_property": ["r²SCAN DFPT Γ-point phonons, permittivity and Born charges with their ground state (10 atoms, 144 k-points, further k-points of its own for the field's response): 69 s on 16 vCPUs (AMD EPYC).", "r²SCAN DFPT Γ-point phonons with their ground state (10 atoms, 600 k-points): 2.0 min on 16 vCPUs (AMD EPYC).", "r²SCAN single point with band energies (10 atoms, 60 k-points, bands at 189 k-points): 9 s on 16 vCPUs (AMD EPYC).", "r²SCAN single point with band energies, 6 runs (10 atoms, 60 k-points): from 9 s (bands at 7 k-points) to 13 s (bands at 52 k-points) on 4 vCPUs (AMD EPYC), summing to 67 s.", "Together these used 58 vCPU-minutes."]}}